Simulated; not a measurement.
{"formula": "GdYO2(OH)2", "space_group": "Pm", "property": "effective masses", "method": {"name": "r²SCAN without spin–orbit coupling or phonons, as the bare bands' conductivity masses, averaged over each edge's carriers at 300 K", "program": "The DFT code and BoltzTraP2 26.3.1", "known_error": "We have no test on magnets, whose masses depend strongly on the functional."}, "notes": ["A carrier's mass is the harmonic mean over directions.", "The distance to the next band is the least at one k-point, among the states within 0.1 eV of the edge.", "Spin–orbit coupling on its heavy atoms can change the masses markedly.", "The moments are held in their order, which a real crystal may have lost at 300 K. Another order, even of nearly the same energy, can halve or double a heavy mass.", "The remaining notes are on the crystal's structure and ground state.", "The gap in r²SCAN is typically 20 to 30% too narrow, by our tests.", "r²SCAN can choose the wrong magnetic order, or give one to a crystal that really has none."], "values": {"electron_mass_mₑ": 0.64, "electron_masses_by_direction_mₑ": {"along b": 0.53, "at 3° from a": 0.68, "at 3° from the normal to the ab plane": 0.78}, "electron_density_of_states_mass_mₑ": 0.62, "effective_density_of_conduction_states_at_300_K_per_cm3": 1.2e+19, "distance_to_the_next_conduction_band_of_its_spin_eV": 0.38, "hole_mass_mₑ": 1.9, "hole_masses_by_direction_mₑ": {"along a": 1.2, "along b": 1.6, "normal to the ab plane": 14}, "hole_density_of_states_mass_mₑ": 2.6, "effective_density_of_valence_states_at_300_K_per_cm3": 1e+20, "distance_to_the_next_valence_band_of_its_spin_eV": 0.28}, "structure": {"cell": {"a": 4.323, "b": 3.674, "c": 6.025, "beta": 108.84}, "sites": [["Gd", "1a", 0, 0, 0], ["Y", "1b", 0.3354, 0.5, 0.621], ["O", "1a", 0.4221, 0, 0.3767], ["O", "1a", 0.4301, 0, 0.8554], ["O", "1b", 0.8997, 0.5, 0.7577], ["O", "1b", 0.9186, 0.5, 0.2537], ["H", "1a", 0.6519, 0, 0.3964], ["H", "1b", 0.6922, 0.5, 0.2444]], "relaxed_in": "r²SCAN", "starting_structure": "a calculated one from the Open Quantum Materials Database"}, "ground_state": {"method": "r²SCAN", "program": "dft", "energy_above_hull_meV_per_atom": 1, "magnetic_order": "antiferromagnetic"}, "notes_on_the_results": {"notes": ["The magnetic cell is twice as large as the crystal's primitive cell. That folds the bands, so the next band can be the same one, brought from another wavevector."]}, "run_times": {"this_property": ["r²SCAN single point with band energies, 5 runs (16 atoms, 210 k-points, spin-polarised): from 22 s (bands at 88 k-points) to 81 s (bands at 320 k-points) on 16 vCPUs, summing to 4.0 min.", "BoltzTraP2, band interpolation and Boltzmann transport (16 atoms, 10 bands, 613 irreducible k-points): 10 s on 4 vCPUs (AMD EPYC).", "Together these used 64 vCPU-minutes."]}}